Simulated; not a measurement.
{"formula": "Na3EuI6", "space_group": "C2", "property": "electric field gradients and quadrupole couplings", "method": {"name": "r²SCAN+rVV10", "program": "dft", "known_error": "In our tests on 74 crystals, none a known magnet or with a U, 83 quadrupole couplings lay typically 10% from the measured ones, but small ones can be far off, and in four salts with nearly degenerate d orbitals Fe's Mössbauer splittings were mostly 1.6 to 3 times too large."}, "notes": ["The gradients are for atoms at rest. Vzz is the tensor's principal value of largest size. A coupling is the size of eQVzz/h, for the isotope's tabulated quadrupole moment Q (Stone, IAEA, INDC(NDS)-0833, 2021). A site's number counts its element's sites in the structure's order.", "Spin–orbit coupling is left out, which can move the gradients at and beside Eu and I. In our tests it moved some heavy elements' by next to nothing, and Bi's in Bi₂Se₃ by over half.", "The gradients are those of the magnetic state, whose order, uneven filling of the orbitals or slight distortion can give a site a gradient or an asymmetry that the structure's symmetry forbids. Where it makes a site's atoms differ, the largest is given. An NQR line leaves out the hyperfine field of that order, which would split it.", "The remaining notes are on the crystal's structure and ground state.", "r²SCAN can make the volume of a compound of divalent Eu 5% too small.", "r²SCAN puts europium's filled 4f states too high, so the real gap may be much wider than r²SCAN's.", "r²SCAN+rVV10 can choose the wrong magnetic order, or give one to a crystal that really has none."], "caution": "Some of these results are doubtful; see the notes after them.", "structure": {"cell": {"a": 7.886, "b": 13.632, "c": 7.529, "beta": 110.51}, "sites": [["Na", "2a", 0, 0, 0], ["Na", "2a", 0, 0.3352, 0], ["Na", "2b", 0, 0.8356, 0.5], ["Eu", "2a", 0, 0.6657, 0], ["I", "4c", 0.2472, 0.8303, 0.2494], ["I", "4c", 0.2453, 0.6675, 0.7529], ["I", "4c", 0.2483, 0.5036, 0.2516]], "relaxed_in": "r²SCAN+rVV10", "starting_structure": "a guess, made by putting other elements into another crystal's structure, and relaxing or resizing it with learned potentials"}, "values": {"sites": {"Na1": {"Vzz_1e21_V_per_m2": 0.077, "asymmetry": 0.61, "isotope": "23Na", "quadrupole_coupling_size_MHz": 0.194, "highest_NQR_line_MHz": 0.103}, "Na2": {"Vzz_1e21_V_per_m2": 0.163, "asymmetry": 0.55, "isotope": "23Na", "quadrupole_coupling_size_MHz": 0.409, "highest_NQR_line_MHz": 0.215}, "Na3": {"Vzz_1e21_V_per_m2": -0.141, "asymmetry": 0.78, "isotope": "23Na", "quadrupole_coupling_size_MHz": 0.354, "highest_NQR_line_MHz": 0.194}, "Eu": {"Vzz_1e21_V_per_m2": null}, "I1": {"Vzz_1e21_V_per_m2": 10.3, "asymmetry": 0.81, "Vzz_axis": "at 35° to its shortest bond (to Eu)", "isotope": "127I", "quadrupole_coupling_size_MHz": 171, "highest_NQR_line_MHz": 46.7}, "I2": {"Vzz_1e21_V_per_m2": 11.6, "asymmetry": 0.67, "Vzz_axis": "at 28° to its shortest bond (to Eu)", "isotope": "127I", "quadrupole_coupling_size_MHz": 194, "highest_NQR_line_MHz": 54.1}, "I3": {"Vzz_1e21_V_per_m2": 13.9, "asymmetry": 0.41, "Vzz_axis": "at 19° to its shortest bond (to Eu)", "isotope": "127I", "quadrupole_coupling_size_MHz": 231, "highest_NQR_line_MHz": 67.2}}}, "ground_state": {"method": "r²SCAN+rVV10", "program": "dft", "energy_above_hull_meV_per_atom": 45, "magnetic_order": "antiferromagnetic"}, "notes_on_the_results": {"notes": ["In 10²¹ V/m², Vzz comes out as +0.76 (asymmetry 0.38) at Eu. That isn't given as a value, since the f shell isn't half full, and this calculation can't be relied on for which of its orbitals are filled.", "By Löwdin's projections, I1's p orbital along the axis of Vzz holds 1.77 electrons, and the two across it 1.85 each on average; I2's p orbital along the axis of Vzz holds 1.75 electrons, and the two across it 1.85 each on average; I3's p orbital along the axis of Vzz holds 1.76 electrons, and the two across it 1.86 each on average. These counts move charge from anions to cations, so they compare only between sites with like neighbours, and to about 0.03 electron. In our tests an imbalance of under 0.2 electron followed the gradient poorly.", "Where the asymmetry is near 1, Vzz's sign and axis say little."]}, "run_times": {"this_property": ["r²SCAN+rVV10 single point with electric field gradients (20 atoms, 135 k-points, spin-polarised): 5.9 min on 16 vCPUs (Intel Xeon).", "r²SCAN+rVV10 single point (20 atoms, 135 k-points, spin-polarised): 5.2 min on 16 vCPUs (Intel Xeon).", "Together these used 3.0 vCPU-hours."]}}